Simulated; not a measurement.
{"property": "capture of carriers at a defect's level", "host": "silicon", "formula": "Si", "space_group": "Fd-3m", "defect": "Ga on a site of Si next to an interstitial C", "symbol": "Ga_Si–C_i", "level": "(0/-1)", "method": "Every value is calculated by DFT, and not measured, in our plane-wave PAW DFT code. Each is under its method's name: the screened hybrid HSE06; DD-r²SCAN, which is r²SCAN with a share of 1/ε∞ = 0.089 of unscreened exact exchange; the middle-range hybrid HISS; or plain r²SCAN, whose gap is too narrow. The cell has 216 sites, on r²SCAN's lattice, with a shifted 2×2×2 k-mesh and smooth cutoffs centred on 390 eV (HSE06, DD-r²SCAN, HISS and r²SCAN). Each charge's start came from a search of many sites, shapes and spins in r²SCAN and HSE06, on an earlier build. HSE06 relaxed those starts. To find two states that a downhill path joins, one charge's structure is then given the other charge and relaxed. Each method relaxed both states at those spins, and followed each along the line through the minima, with closed shells kept unpolarised. Lower electronic states were searched for at both minima's structures, and not at the other points. The points take a looser SCF tolerance than the default, which moved a test's energy by under 0.2 meV. Where the carrier leaves its orbital on the defect, the difference of the two curves is extended as a straight line. Levels have Kumagai and Oba's correction (Phys. Rev. B 89, 195205), and count from that method's own band edges. Cross-sections follow Alkauskas, Yan and Van de Walle (Phys. Rev. B 90, 075202), on each method's anharmonic curves. All take HSE06's electron–phonon coupling with the bands within 26 meV of the edge, uncorrected for the cell's charge, and a point charge's Sommerfeld factor at HSE06's harmonic mean mass. That analysis is by our own code. There is no spin–orbit coupling, dispersion term, vibrational entropy or narrowing of the gap by vibrations.", "lab_check": {"result": "This kind missed most of the marks that were set before it was compared with measurements. Only its levels passed. The figures are HSE06's, mostly for Si, Ge and GaN, and no gate oxide or silicon nitride was checked.", "levels": "Passed in HSE06 and DD-r²SCAN, and missed in the other two. 55 of 57 were found, and missed by 0.13 eV on average (10% of the gap), and by up to 0.67. DD-r²SCAN's missed by 0.13, HISS's by 0.18 and r²SCAN's by 0.28. Differences within a host missed by 0.14 eV, which is 90% of their mean size, though those over 0.2 eV had the right sign in 93% of pairs. The only three in oxides (Ga₂O₃ and ZnO) were all about 0.4 eV too shallow (34 to 71% of their depth). HSE06's gaps of GaN and AlN are 8% too narrow, and the other hybrids' 5 to 16% too wide. Oxides' gaps may be further off.", "relaxation_energies": "Missed. 20 were too large by 0.17 eV on average (53% of the measured mean), as an offset and not a factor, and the other hybrids' were larger still. In GaN about 0.07 eV of that comes from how the measured ones are defined. Changes within a host were good to 28%, and those over 0.1 eV had the right sign in 96% of pairs. Ten phonon energies were 37% too low, largely as they leave out the ions beyond the cell.", "light": "Missed. All 16 energies were too low, by 0.45 eV on average (17%; DD-r²SCAN's missed by 12% and HISS's by 11%) and by up to 1.3 in ZnO, though changes over 0.2 eV within a host all had the right sign. Ten widths in GaN were within 11% on average, but their order was unreliable.", "cross_sections": "Missed badly. 30 of 44 got a value. The 16 that release under three times their relaxation energy were off by a median factor of 10, and by up to 10⁵. The other 14 were off by a median factor of about 6,000, and by up to 10¹⁰ or more, nearly all too low, as were all 7 at attractive centres.", "barriers": "Missed. The cross-sections' own had a value for only 11, which missed by 0.02 eV on average, or as much as their size. Of the 16 classical barriers on the curves, 8 were under 0.1 eV, and the rest were 0.12 to 2.3 eV. So a high barrier or a small cross-section here doesn't show that the real capture is slow."}, "known_error": "A random sample, of 69 levels of 25 defects, was repeated in HSE06 in a cell about twice as large, at one k-point. In gaps over 2 eV the levels moved by 0.3% of the gap on average, the relaxation energies by 1.5% of their mean and the barriers by 5% of theirs. In narrower gaps those were 1.3%, 7% and 27%, the last mostly in a few cases. Cross-sections typically moved under twofold, but at worst by over 10⁵ (in Ge). By the later, fuller set of those repeats, about one in nine distances between the minima, and one in seven Huang–Rhys factors, moved by 10% or more. Searching 26 crossings in all coordinates changed their barriers by about 20% of their mean, and lowered 5 by over 0.1 eV. In a small cell, VASP's HSE06 repeated 172 sums of the two relaxation energies to 0.3% of their mean in the wider gaps, and to 0.5% in the narrower. In one more it ended in another electronic state, and was 55% higher. A barrier that rests on an extended curve is rough. Searching 61 defects again, with three times the random moves, found a lower state at 7 of their 183 stable charges (4%).", "definitions": "Q is the mass-weighted distance along the straight line from the higher charge's minimum (x = 0) to the lower's (x = 1). A charge's relaxation energy is its energy at the other's structure above its own minimum. Its phonon energy is from the cell's curvature along Q about that minimum, and its Huang–Rhys factor counts the phonons in its relaxation. A barrier on the curves is the least classical energy at which the two states meet, with the carrier at its band's edge. Tunnelling or a crossing off the line can make a real activation energy far lower, and a repulsive centre's field adds to it. Marcus's is (released − λ)²/4λ, for the mean relaxation energy λ, where the two are within twofold. A capture is inverted if it releases more than the final charge's relaxation energy. Light's energies are vertical ones, between the level and that band's edge. They're given where they lie in the gap and both charges keep the carrier on the defect, and don't show that it glows. A width is at half height, for a Gaussian. It takes one vibration along the line for all those in the cell, and so is narrower than they would give wherever soft and stiff ones both take part. A cross-section is for direct capture by many phonons alone, into one final structure, and is the coefficient over √(3kT/m), with the density-of-states mass. It leaves out capture through excited or hydrogen-like states, other vibrations, Auger capture and light, so a real one can be far larger. The carrier is taken to be in its band, though many oxides trap holes by themselves. A host's atom between the sites, with an empty site beside it, has sometimes just swung aside by about 1 Å, with its bonds whole. A small v is a vacancy.", "notes_with_values_in_HSE06_unless_they_name_another_method": ["Some of these results are doubtful; see the notes after them."], "band_gap_eV": {"HSE06": 1.14, "DD-r²SCAN": 1.15, "HISS": 1.42, "r²SCAN": 0.77}, "level_above_valence_band_eV": {"HSE06": 1.04, "DD-r²SCAN": 1.03, "HISS": 1.34, "r²SCAN": 0.77}, "distance_between_the_minima_u½Å": {"HSE06": 0.78, "DD-r²SCAN": 0.74, "HISS": 0.81, "r²SCAN": 0.67}, "longest_move_of_an_atom_Å": {"HSE06": 0.04, "DD-r²SCAN": 0.04, "HISS": 0.05, "r²SCAN": 0.03}, "states": [{"charge": 0, "net_spin_μB": 1, "structure_in_HSE06": "One Ga lies 0.76 Å from a 4-fold site of Si, with 1 C at 1.90 Å and 4 Si at 2.32 to 2.95 Å. One C lies between the sites, with 2 Si at 1.82 Å and 1 Ga at 1.90 Å. Those two atoms are 1.90 Å apart.", "relaxation_energy_eV": {"HSE06": 0.08, "DD-r²SCAN": 0.08, "HISS": 0.11, "r²SCAN": 0.06}, "phonon_energy_meV": {"HSE06": 33, "DD-r²SCAN": 34, "HISS": 36, "r²SCAN": 33}, "Huang_Rhys_factor": {"HSE06": 2.4, "DD-r²SCAN": 2.3, "HISS": 2.9, "r²SCAN": 1.8}}, {"charge": -1, "net_spin_μB": 0, "structure_in_HSE06": "One Ga lies 0.71 Å from a 4-fold site of Si, with 1 C at 1.88 Å and 4 Si at 2.32 to 2.89 Å. One C lies between the sites, with 2 Si at 1.77 Å and 1 Ga at 1.88 Å. Those two atoms are 1.88 Å apart.", "relaxation_energy_eV": {"HSE06": 0.08, "DD-r²SCAN": 0.07, "HISS": 0.11, "r²SCAN": 0.06}, "phonon_energy_meV": {"HSE06": 34, "DD-r²SCAN": 35, "HISS": 38, "r²SCAN": 33}, "Huang_Rhys_factor": {"HSE06": 2.3, "DD-r²SCAN": 2.1, "HISS": 2.8, "r²SCAN": 1.7}}], "electron_capture": {"reaction": "Ga_Si–C_i(0) + e⁻ → Ga_Si–C_i(-1)", "centre": "neutral", "energy_released_eV": {"HSE06": 0.1, "DD-r²SCAN": 0.12, "HISS": 0.08, "r²SCAN": 0.01}, "barrier_on_the_curves_eV": {"HSE06": 0.0, "DD-r²SCAN": 0.01, "HISS": 0.0, "r²SCAN": 0.01}, "Marcus's_barrier_eV": {"HSE06": 0.0, "DD-r²SCAN": 0.01, "HISS": 0.0, "r²SCAN": 0.01}, "absorbed_light_that_frees_the_carrier_eV": {"HSE06": 0.18, "DD-r²SCAN": 0.19, "HISS": 0.19, "r²SCAN": 0.07}, "direct_multiphonon_cross_section_at_300_K_cm²": {"HSE06": 7.7e-15, "DD-r²SCAN": 7.1e-15, "HISS": 4.7e-15, "r²SCAN": 1.5e-15}, "its_range_among_the_hybrids_in_decades": 0.2, "in_HSE06": {"coupling_eV_per_u½Å": 0.03, "coupling_taken_at": "Ga_Si–C_i(-1)", "Sommerfeld_factor_at_300_K": 1.0, "coefficient_at_300_K_cm³_per_s": 1.6e-07, "cross_section_cm²": {"150 K": 1.2e-14, "450 K": 5.6e-15}, "its_activation_energy_near_300_K_eV": -0.02}}, "hole_capture": {"reaction": "Ga_Si–C_i(-1) + h⁺ → Ga_Si–C_i(0)", "centre": "attractive", "energy_released_eV": {"HSE06": 1.04, "DD-r²SCAN": 1.03, "HISS": 1.34, "r²SCAN": 0.77}, "barrier_rests_on_an_extended_curve_in": "r²SCAN", "barrier_on_the_curves_eV": {"HSE06": "over 2.5", "DD-r²SCAN": "over 2.5", "HISS": "over 2.5", "r²SCAN": "over 2.5"}, "Marcus's_barrier_eV": {"HSE06": "over 2.5", "DD-r²SCAN": "over 2.5", "HISS": "over 2.5", "r²SCAN": 2.15}, "emitted_light_eV": {"HSE06": 0.96, "DD-r²SCAN": 0.96, "HISS": 1.23, "r²SCAN": 0.71}, "its_width_at_0_K_eV": {"HSE06": 0.12, "DD-r²SCAN": 0.12, "HISS": 0.15, "r²SCAN": 0.11}, "absorbed_light_that_frees_the_carrier_eV": {"HSE06": 1.12, "DD-r²SCAN": 1.11}, "doubts_on_the_cross_section": "In HSE06 the capture releases over three times its relaxation energy, where one vibration gives far too little, and other routes usually take over. An attractive centre often captures much faster through its hydrogen-like states.", "direct_multiphonon_cross_section_at_300_K_cm²": {"HSE06": "under 1e-24", "DD-r²SCAN": "under 1e-24", "HISS": "under 1e-24", "r²SCAN": "under 1e-24"}, "in_HSE06": {"coupling_eV_per_u½Å": 0.0091, "coupling_taken_at": "Ga_Si–C_i(0)", "Sommerfeld_factor_at_300_K": 6.9}}, "agreement_between_methods": {"the_level_lies": {"in the gap's upper half": "HSE06, DD-r²SCAN, HISS and r²SCAN"}, "the_lower_barrier_on_the_curves_is": {"the electron's": "HSE06, DD-r²SCAN, HISS and r²SCAN"}, "the_electron's_capture_is": {"inverted": "HSE06 and DD-r²SCAN", "not inverted": "HISS and r²SCAN"}, "the_hole's_capture_is": {"inverted": "HSE06, DD-r²SCAN, HISS and r²SCAN"}, "range_of_λ_among_the_hybrids_as_percent_of_its_mean": 35}, "atoms_in_HSE06": {"orbital_that_takes_the_carrier": "By Löwdin's projections at x = 0.5 and one k-point, which can make like atoms differ, it has 50% on C1 (mostly p), and 6% on the half of the atoms that is furthest from the defect.", "bonds_and_near_distances_that_change_most_Å_from_0_to_-1": ["Si1–C1 1.820 → 1.775", "Si2–C1 1.820 → 1.775", "Ga1–C1 1.901 → 1.884", "Si6–Si2 2.331 → 2.320", "Si1–Si7 2.331 → 2.320", "Si5–Si2 2.331 → 2.321"], "columns": "atom | place at x = 0, in Å from the defect's middle | move to x = 1, in Å | moments at x = 0 and 1, in μB", "nearest_atoms": ["C1 | 0.00 0.00 -0.95 | -0.01 -0.01 -0.02 | 0.48 0.00", "Ga1 | 0.00 0.00 0.95 | 0.00 0.00 -0.04 | 0.04 0.00", "Si1 | -1.24 1.24 -1.42 | 0.03 -0.03 0.01 | 0.05 0.00", "Si2 | 1.24 -1.24 -1.42 | -0.03 0.03 0.01 | 0.05 0.00", "Si3 | 1.53 1.53 1.80 | -0.01 -0.01 0.01 | 0.04 0.00", "Si4 | -1.53 -1.53 1.80 | 0.01 0.01 0.01 | 0.04 0.00", "Si5 | 2.78 0.04 -2.62 | 0.00 -0.02 0.01 | 0.03 0.00", "Si6 | -0.04 -2.78 -2.62 | 0.03 0.00 0.01 | 0.03 0.00", "Si7 | -2.78 -0.04 -2.62 | 0.00 0.03 0.01 | 0.03 0.00"]}, "curves_in_HSE06": {"columns": "x | Q in u½Å | the cell's energy in eV above its own minimum, of Ga_Si–C_i(0) | of Ga_Si–C_i(-1). Brackets mark a point that the curve leaves out, as one charge's electrons are changing their state there or before it, and a dash one that wasn't obtained.", "points": ["-6.39 | -4.96 | 2.577 | (3.252)", "-4.55 | -3.53 | 1.380 | 1.979", "-2.88 | -2.24 | 0.581 | 1.039", "-1.34 | -1.04 | 0.132 | 0.405", "0.00 | 0.00 | 0.000 | 0.078", "0.25 | 0.19 | 0.005 | 0.045", "0.50 | 0.39 | 0.020 | 0.020", "0.75 | 0.58 | 0.044 | 0.005", "1.00 | 0.78 | 0.080 | 0.000", "2.31 | 1.80 | 0.447 | 0.152", "3.59 | 2.79 | 1.127 | 0.623", "4.80 | 3.72 | 2.113 | 1.424", "6.00 | 4.66 | 3.478 | 2.627"]}, "host_crystal": {"primitive_cell_Å": ["0.0000 2.7221 -2.7221", "-2.7221 -2.7221 0.0000", "0.0000 2.7221 2.7221"], "supercell_matrix": [[-3, -6, -3], [-3, 0, 3], [-3, 0, -3]], "nearest_image_Å": 16.3, "means_over_directions_in_HSE06": {"optical_permittivity": 11.22, "static_permittivity": 11.2}, "masses_of_one_band_and_valley_in_HSE06": {"electron": {"density_of_states": 0.32, "harmonic_mean": 0.26}, "hole": {"density_of_states": 0.57, "harmonic_mean": 0.22}}}, "notes_on_the_results": {"notes_with_values_in_HSE06_unless_they_name_another_method": ["This Ga_Si–C_i(-1) lies 0.27 eV above the lowest that was found at that charge, and so is metastable. The level between the two charges' lowest states is at 0.77 eV from the valence band's edge."]}, "run_times": ["HSE06 relaxation and search for lower electronic states in our DFT code, 4 runs (217 atoms): 42 to 47 s each on one H100.", "HSE06 in our DFT code: both charges' relaxations, the points of both curves, and the searches for lower electronic states (217 atoms): 385 s on one H100.", "HSE06 relaxation of the perfect supercell, and band edges in the primitive cell, in our DFT code (216 atoms): 16 s on one H200.", "HSE06 electron–phonon couplings with the band edges in our DFT code (217 atoms): 374 s on one H100.", "DD-r²SCAN in our DFT code: both charges' relaxations, the points of both curves, and the searches for lower electronic states (217 atoms): 520 s on one H100.", "DD-r²SCAN relaxation of the perfect supercell, and band edges in the primitive cell, in our DFT code (216 atoms): 20 s on one H200.", "HISS in our DFT code: both charges' relaxations, the points of both curves, and the searches for lower electronic states (217 atoms): 443 s on one H100.", "HISS relaxation of the perfect supercell, and band edges in the primitive cell, in our DFT code (216 atoms): 29 s on one H200.", "r²SCAN in our DFT code: both charges' relaxations, the points of both curves, and the searches for lower electronic states (217 atoms): 3,997 s on 32 vCPUs (AMD EPYC 9755).", "r²SCAN relaxation of the perfect supercell, and band edges in the primitive cell, in our DFT code (216 atoms): 44 s on 32 vCPUs (AMD EPYC)."]}